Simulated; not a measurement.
{"formula": "Ba3V2O7", "space_group": "I4/mmm", "property": "band gap", "method": {"name": "HSE06, without phonons or spin–orbit coupling", "program": "dft", "known_error": "In our tests on seven magnetic oxides of Ti or V, HSE06's gap was 0.9 to 2.2 eV wider than the measured one."}, "notes": ["Whether the gap is direct is judged in the zone of the magnetic cell, which is twice as large as the crystal's primitive cell and folds its bands.", "HSE06 can hold up moments and open a false gap in a compound that is really a metal, as many with one d electron or a mixed valence are.", "The remaining notes are on the crystal's structure and ground state.", "r²SCAN+U can choose the wrong magnetic order, or give one to a crystal that really has none.", "A U can give moments to a compound with one d electron that really has none, as it does the metal SrVO₃, and VO₂, whose ions really pair."], "caution": "The crystal's structure or ground state is in some doubt; see the notes after the results.", "structure": {"cell": {"a": 4.03, "c": 20.74}, "sites": [["Ba", "2a", 0, 0, 0], ["Ba", "4e", 0, 0, 0.1796], ["V", "4e", 0, 0, 0.4054], ["O", "2b", 0, 0, 0.5], ["O", "4e", 0, 0, 0.3169], ["O", "8g", 0, 0.5, 0.0938]], "relaxed_in": "r²SCAN+U (U = 1 eV on V)", "starting_structure": "a calculated one from the Open Quantum Materials Database"}, "values": {"band_gap_eV": 2.17, "gap_type": "indirect", "least_direct_gap_eV": 2.26, "sizes_of_the_largest_moments_within_atomic_spheres_μB": {"V": 0.77}}, "ground_state": {"method": "r²SCAN+U", "program": "dft", "energy_above_hull_meV_per_atom": 52, "band_gap_eV": 0.72, "magnetic_order": "antiferromagnetic"}, "notes_on_the_results": {"notes": ["The remaining notes are on the crystal's structure and ground state.", "The lowest calculated mixture of competing phases rests on the fitted energy of V, with which that metal's compounds are usually off by 0.1 eV for each of its atoms, and seldom by over 0.3. Alloys and other metal-rich compounds of V are left out in r²SCAN+U, and one of them might lower the mixture."]}, "run_times": {"this_property": ["HSE06 single point with band energies (24 atoms, 20 k-points, bands at 4 k-points, spin-polarised): 61 s on 16 vCPUs (AMD EPYC)."]}}